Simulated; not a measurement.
{"molecule": "Se(NCO)2", "what": "The cross section and rate for the ionisation of bis(isocyanato)selenium by electrons, with its polarisability, in the gas", "formula": "C2N2O2Se", "ligands": {"NCO": "isocyanato"}, "about": "Each species is calculated as one molecule in vacuum, in its lowest form found. Molecules are chosen to fill series, and some have never been made.", "series": ["The ions of M(NCO)2, in the gas", "The ions of Se(NCO)X, in the gas", "The ions of SeX2, in the gas", "The ions of SeH₂₋ₙ(NCO)ₙ, in the gas", "The ions of SeMe₂₋ₙ(NCO)ₙ, in the gas", "The ions of SeCl₂₋ₙ(NCO)ₙ, in the gas"], "method": {"structure": "The lowest form found of the neutral, a singlet, from starts that the learned potential OrbMol-v2 proposed. It was relaxed in ωB97X-D3(BJ), in PySCF.", "cross_section": "The binary-encounter-Bethe (BEB) model of Kim and Rudd (Phys. Rev. A 50, 3954), a formula with no fitted constant, on the binding and kinetic energies of Hartree–Fock orbitals from PySCF 2.15.1. Those are in def2-TZVP. The level with the largest share (95%) of the orbital that ωB97X-D3(BJ)'s ion lacks is moved to ωB97M-V's vertical ionisation energy, as is any that lies above that, and the others keep Hartree–Fock's energies, which are often too deep. The rates depend strongly on those levels, so they're rougher than the peak. It's the total over all the ions that a collision gives, but leaves out excitation followed by autoionisation. Orbitals of like energies are listed together. Atoms beyond Ne have that basis uncontracted, and SBKJC core potentials, after Huo and Kim (Chem. Phys. Lett. 319, 576). Ionisation from those cores is left out.", "on_G₀W₀'s_levels": "The same sum, on ωB97X-D3(BJ)'s orbitals in that basis, with their binding energies from PySCF's G₀W₀ (density-fitted, by analytic continuation), and with no level moved. Each estimates a band of the photoelectron spectrum, without spin–orbit coupling, though beyond about 20 eV a real band often breaks up into satellites. Levels that DFT puts deeper than 40 eV only keep DFT's energies, and are marked so. A level's make-up is Löwdin's, in the free atoms' orbitals.", "dipole_and_polarisability": "ωB97M-V without its VV10 term, in PySCF, with all electrons in x2c-TZVPPall and diffuse functions. The polarisability is the electronic part alone, from the dipole in small static fields."}, "checks_against_measurements": ["On 13 measured peak cross sections of main-group molecules (etchants, CO2 and halides of Si, Ga, Ge and Sn), BEB on Hartree–Fock's levels is off by a mean of 1.54 Å² (20.6%), and it misses the limits that were set beforehand (20% in values, 50% in their differences, and 85% of those with the right sign). Its mean signed error is -9.8%, and its largest is 3.71 Å². Its differences between related molecules are 38% off, and 10 of the 11 that are clearly not zero have the right sign. On those 13, BEB on G₀W₀'s levels is off by 22.7%, and misses the limits too. On 7 more (alcohols, oxides of nitrogen and C2H2), which are too few to judge, the two are off by 12.5% and 20.6%, or 16.1% and 19.5% with a rough value for SiMe4.", "The rates, and the cross sections away from the peak, aren't checked.", "On 240 measured photoelectron bands up to 20 eV, of 50 small closed-shell molecules with no metal (matched in order), G₀W₀ is off by a mean of 0.24 eV (1.6%) and at most 1.0 eV, which passes the limit of 3% that was set beforehand. On 58 measured first bands of closed shells, many with heavy atoms, G₀W₀ is off by a mean of 0.15 eV (1.3%) and at most 0.5 eV, which passes the limit of 3% that was set beforehand. Radicals' aren't checked.", "On 16 measured polarisabilities (of hydrides, halides, three metallocenes and OsO4), ωB97M-V is off by a mean of 0.31 Å³ (3.6%), which passes the limit of 6% that was set beforehand, as do its trends. It had no case like this one, so this counts as unchecked."], "vertical_ionisation_energy_eV": {"ωB97M-V": 9.24, "PBE0-D3(BJ)": 9.11, "r²SCAN-D4": 8.98, "B2GP-PLYP-D3(BJ)": 9.17, "CCSD(T)": 9.26}, "Hartree–Fock_orbitals_[binding_eV,kinetic_eV,electrons]": [[9.9, 27.6, 2, "moved to the ionisation energy"], [12.5, 49.4, 4], [14.0, 48.7, 2], [14.3, 43.8, 2], [16.6, 41.2, 2], [18.3, 47.3, 6], [18.6, 44.3, 2], [19.9, 55.0, 2], [20.7, 71.2, 2], [21.4, 61.7, 2], [26.9, 28.1, 2], [34.5, 58.5, 2], [35.3, 51.8, 2], [40.8, 75.5, 4], [311.0, 435.9, 4], [424.9, 601.9, 4], [561.7, 794.4, 4]], "BEB_cross_section_Å²": {"10 eV": 0.132, "12 eV": 0.489, "15 eV": 1.33, "20 eV": 3.15, "30 eV": 6.66, "50 eV": 10.0, "70 eV": 11.1, "100 eV": 11.2, "200 eV": 9.34, "500 eV": 5.71, "1000 eV": 3.52}, "its_peak": {"eV": 86, "Å²": 11.2}, "BEB_rate_coefficient_for_Maxwellian_electrons_m³_per_s": {"kT = 2 eV": {"value": 2.6e-16, "with_the_methods'_highest_and_lowest_ionisation_energies": [2.6e-16, 3e-16]}, "kT = 3 eV": {"value": 1.9e-15, "with_the_methods'_highest_and_lowest_ionisation_energies": [1.9e-15, 2.1e-15]}, "kT = 5 eV": {"value": 1.2e-14, "with_the_methods'_highest_and_lowest_ionisation_energies": [1.2e-14, 1.3e-14]}, "kT = 10 eV": {"value": 6.7e-14, "with_the_methods'_highest_and_lowest_ionisation_energies": [6.7e-14, 6.9e-14]}}, "on_G₀W₀'s_levels": {"G₀W₀_levels_[binding_eV,kinetic_eV,electrons,make-up]": [[9.3, 30.1, 2, "74% Se 4p"], [11.5, 55.1, 2, "62% N 2p, 34% O 2p"], [11.7, 51.2, 2, "55% N 2p, 33% O 2p"], [12.8, 52.3, 2, "52% N 2p, 35% O 2p"], [13.2, 45.2, 2, "37% O 2p, 36% N 2p"], [15.2, 42.4, 2, "28% Se 4p, 26% N 2p"], [16.5, 47.4, 6, "42% O 2p, 35% C 2p"], [16.8, 42.4, 2, "34% C 2p, 34% O 2p"], [17.7, 64.5, 2, "56% O 2p"], [18.2, 72.3, 2, "66% O 2p, 22% O 2s"], [18.9, 52.1, 2, "41% N 2p"], [23.9, 29.7, 2, "51% Se 4s, 36% N 2p"], [29.3, 60.0, 2, "46% N 2s, 26% C 2p"], [30.1, 50.9, 2, "44% N 2s, 24% C 2p"], [34.8, 76.7, 4, "55% O 2s"], [284.0, 435.2, 4, "99% C 1s", "DFT's"], [393.6, 601.3, 4, "100% N 1s", "DFT's"], [525.0, 793.7, 4, "100% O 1s", "DFT's"]], "BEB_cross_section_Å²": {"10 eV": 0.104, "12 eV": 0.49, "15 eV": 1.56, "20 eV": 3.93, "30 eV": 7.89, "50 eV": 11.6, "70 eV": 12.7, "100 eV": 12.7, "200 eV": 10.5, "500 eV": 6.38, "1000 eV": 3.92}, "its_peak": {"eV": 84, "Å²": 12.8}, "BEB_rate_coefficient_for_Maxwellian_electrons_m³_per_s": {"kT = 2 eV": 2.8e-16, "kT = 3 eV": 2.2e-15, "kT = 5 eV": 1.5e-14, "kT = 10 eV": 8e-14}, "agreement": "Its first level, at 9.35 eV, is 1% above ωB97M-V's vertical ionisation energy. Its peak is 14% above that on Hartree–Fock's levels, and its rate at kT = 3 eV is 15% above theirs."}, "in_ωB97M-V": {"dipole_moment_D": 1.82, "mean_polarisability_Å³": 10.4}, "atoms_in_ωB97X-D3(BJ)_Å": "Se 0.000 0.000 0.000; O 2.359 -2.770 -1.039; C 1.399 -2.126 -0.963; N 0.332 -1.536 -0.951; O -1.920 -1.864 2.673; C -1.063 -1.291 2.146; N -0.092 -0.706 1.694", "run_times": ["ωB97X-D3(BJ) relaxations of a neutral species, with its vibrations, and its single points in four functionals and with spin–orbit coupling, and its ions at that structure, its Hartree–Fock orbitals and its dipole in small fields, in PySCF (7 atoms): 465 s on 8 vCPUs (AMD EPYC).", "ωB97X-D3(BJ) single points of a neutral and its cation, with the neutral's Hartree–Fock orbitals and G0W0 levels, in PySCF (7 atoms): 99 s on 4 vCPUs (AMD EPYC)."]}